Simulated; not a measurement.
{"formula": "Y2AuSi2", "space_group": "P4/mbm", "property": "plasma frequency and Fermi velocity", "method": {"name": "r²SCAN", "program": "The DFT code and BoltzTraP2 26.3.1", "known_error": "In our tests on 28 metals, its plasma frequencies missed the measured ones by 13% in the median and were mostly too high, most of all in the magnets Fe and FeSn, at 1.7 and 2.6 times the measured."}, "notes": ["BoltzTraP2 interpolated the bands from 270 irreducible k-points. The sums over the Fermi surface are at 300 K, without spin–orbit coupling. The plasma frequency is Drude's, unscreened. All electrons are taken to have one mean free path λ, which isn't calculated. Correlations that make electrons heavier are left out."], "values": {"plasma_frequency_eV": 3.57, "rms_fermi_velocity_1e5_m_per_s": 4.73, "resistivity_times_mean_free_path_1e-16_ohm_m2": 19.1, "lowest_plasma_frequency_eV": 3.29, "highest_plasma_frequency_eV": 3.71, "resistivity_times_mean_free_path_along_best_axis_1e-16_ohm_m2": 19.0, "resistivity_times_mean_free_path_along_worst_axis_1e-16_ohm_m2": 19.4}, "structure": {"cell": {"a": 6.858, "c": 4.319}, "sites": [["Y", "4g", 0.1752, 0.6752, 0], ["Au", "2b", 0, 0, 0.5], ["Si", "4h", 0.3767, 0.8767, 0.5]], "relaxed_in": "r²SCAN", "starting_structure": "a calculated one from the Alexandria database"}, "ground_state": {"method": "r²SCAN", "program": "dft", "energy_above_hull_meV_per_atom": 67, "magnetic_order": "none"}, "notes_on_the_results": {"notes": ["The plasma frequency is 3.71 eV in the ab plane and 3.29 along c, with a root mean square of 3.57. On their own k-mesh, these sums have 0.44 states per eV and atom at the Fermi level.", "The resistivity times λ is 19.0 × 10⁻¹⁶ Ω m² in the ab plane and 19.4 along c, with a harmonic mean of 19.1.", "The remaining notes are on the crystal's structure and ground state.", "Another structure of this formula, one from Alexandria in space group C2/m, lies 24 meV per atom below the crystal."]}, "run_times": {"this_property": ["r²SCAN single point with band energies (10 atoms, 216 k-points, bands at 48 k-points): 14 s on 4 vCPUs (AMD EPYC).", "r²SCAN single point with band energies, 4 runs (10 atoms, 216 k-points): from 6 s (bands at 110 k-points) to 13 s (bands at 270 k-points) on 16 vCPUs (AMD EPYC), summing to 39 s.", "BoltzTraP2, band interpolation and Boltzmann transport, 3 runs (10 atoms): from 4 s (7 bands, 110 irreducible k-points) to 5 s (7 bands, 270 irreducible k-points) on 4 vCPUs (AMD EPYC), summing to 14 s.", "Together these used 12 vCPU-minutes."]}}